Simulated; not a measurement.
{"formula": "Ag5Au5Sn2", "space_group": "C2/m", "property": "Bader charges", "method": {"name": "r²SCAN, with Bader's analysis of the density", "program": "our DFT code", "known_error": "In our tests on over 100 crystals, our DFT code's and VASP's mean charges of an element differed by 0.01 e in the median, and by about 0.3 e at most, in perchlorates, where our DFT code's match a calculation with all the electrons."}, "notes": ["Sites are numbered by element in the order of the structure's list, and are given only where an element's atoms differ by 0.05 e or more.", "A Bader charge is not an oxidation state: in a salt it's usually smaller, and in an alloy it also counts how the atoms share the space.", "Our own script averages the atoms' charges, and gives any maximum of the density on a bond between two like atoms of a non-metal or metalloid to those atoms.", "Electrons between the atoms, as in an electride, count as an atom's unless the density has a maximum there.", "The values leave out spin–orbit coupling."], "values": {"mean_charges_e": {"Ag": 0.13, "Au": -0.4, "Sn": 0.66}, "charges_of_unlike_sites_e": {"Ag1": 0.17, "Ag2": 0.12, "Ag3": 0.12, "Au1": -0.47, "Au2": -0.4, "Au3": -0.36}, "mean_basin_volumes_Å3": {"Ag": 16.6, "Au": 20.2, "Sn": 18.2}}, "structure": {"cell": {"a": 12.888, "b": 4.119, "c": 9.392, "beta": 117.86}, "sites": [["Ag", "2a", 0, 0, 0], ["Ag", "4i", 0.172, 0, 0.5051], ["Ag", "4i", 0.2443, 0, 0.2549], ["Au", "2d", 0, 0.5, 0.5], ["Au", "4i", 0.333, 0, 0.9882], ["Au", "4i", 0.4183, 0, 0.7452], ["Sn", "4i", 0.0866, 0, 0.7583]], "relaxed_in": "r²SCAN", "starting_structure": "a calculated one from the Alexandria database"}, "ground_state": {"method": "r²SCAN", "program": "our DFT code", "energy_above_hull_meV_per_atom": 52, "magnetic_order": "none"}, "run_times": {"this_property": ["Our DFT code, r²SCAN single point with Bader charges (12 atoms, 432 k-points): 17 s on 16 vCPUs (AMD EPYC)."]}}